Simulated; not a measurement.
{"formula": "Ti5Fe4Au", "space_group": "P4/mmm", "property": "magnetocrystalline anisotropy and orbital moments", "method": {"name": "r²SCAN with spin–orbit coupling, in the projected form, by second variation, summed by tetrahedra", "program": "dft", "known_error": "On 20 ferromagnetic metals in our tests, given their measured structures and orders, it had the measured easy direction for 16 and the anisotropy constant within a factor of two for 10, but another order can reverse its sign. r²SCAN has no unique form for spins that can tilt. On 60 random magnets with small cells, in the DFT code but with smearing, older PAW data and coarser k-meshes, the spin–orbit part in its multicollinear form, which we trust less, differed from the projected form's by a median of 21%, and had the other sign for 6. In the projected form, second variation came within 10% of self-consistent runs for 56 of the 58 of those that had both."}, "notes": ["In the calculated order, spins are parallel out to 6.03 Å, and opposed in all of the Fe2–Fe2 pairs at 6.60 Å and in none of the Fe1–Fe2 pairs at 6.73 Å. An element's sites are numbered as they come in the structure. The real crystal's pattern can be another.", "With so heavy an element, second variation can be a third off a self-consistent result.", "The anisotropy is for 0 K, and includes the dipolar energy. We haven't tested the orbital moments against measurements.", "The remaining notes are on the crystal's structure and ground state.", "r²SCAN puts the magnetic metals Cr, Fe and Co too low in energy beside many of their compounds, so one that has been made can seem unstable, most of all where that element is among its competing phases.", "r²SCAN can give a metal moments that are too large, or that the real one lacks, and can choose the wrong order."], "structure": {"cell": {"a": 3.013, "c": 15.631}, "sites": [["Ti", "1a", 0, 0, 0], ["Ti", "2g", 0, 0, 0.1902], ["Ti", "2g", 0, 0, 0.379], ["Fe", "2h", 0.5, 0.5, 0.0957], ["Fe", "2h", 0.5, 0.5, 0.289], ["Au", "1d", 0.5, 0.5, 0.5]], "relaxed_in": "r²SCAN", "starting_structure": "a calculated one from the Alexandria database"}, "values": {"anisotropy_constant_MJ_per_m3": 0.47, "anisotropy_energy_meV_per_magnetic_atom": 0.1, "easy_axis": "c", "direction_is_clear_of_the_k_point_error": true, "orbital_moments_μB": {"spins along c": {"Ti1": -0.019, "Ti2": -0.019, "Ti3": -0.007, "Fe1": 0.043, "Fe2": 0.037}, "spins along [110]": {"Ti1": -0.021, "Ti2": -0.019, "Ti3": -0.007, "Fe1": 0.043, "Fe2": 0.037}}}, "ground_state": {"method": "r²SCAN", "program": "dft", "energy_above_hull_meV_per_atom": 30, "magnetic_order": "antiferromagnetic"}, "notes_on_the_results": {"notes": ["Spin–orbit coupling is added to the collinear state by second variation. In r²SCAN the spin moments within atomic spheres are Ti1 ±0.86, Ti2 ±0.82, Ti3 ±0.61, Fe1 ±1.85, Fe2 ±1.87 μB. The magnetic atoms are taken to be those of Fe1 and Fe2.", "The easy axis is c. Spins at right angles to it, along [110], cost 0.104 meV per magnetic atom more, so K = 0.47 MJ/m³, to within about 0.08 from the k-points and how they are summed.", "In meV per magnetic atom, the energy along [110] less that along c is made of +0.076 from spin–orbit coupling in second variation with smearing, +0.034 from removing the smearing and −0.006 from the dipolar fields between the atoms (without a sample's shape). Half the change in each element's spin–orbit energy is Ti +0.006, Fe −0.018, Au +0.067. That splits what two elements cause together equally between them, and would add up to the first part if second order were exact.", "Orbital moments are means over a site's atoms, projected on orthogonalised (Löwdin) atomic orbitals, in second variation, and positive where parallel to the atom's spin.", "The dipolar part is summed over the spin density of the run without spin–orbit coupling. It leaves out each atom's field on itself, taking an atom to be all the points that lie nearest to it.", "In its projected form, r²SCAN sees the spin density only along the direction that is being tested, so a tilt of the spins away from that direction has no exchange field.", "The finest k-mesh has 4,374 points. The directions' energies are summed on it by tetrahedra, which have no smearing but converge more slowly with the k-mesh. The density, the spin and orbital moments and the elements' shares have a Gaussian smearing of 0.1 eV. The PAW data and the cutoff, of 561 eV, are the defaults of the DFT code."]}, "run_times": {"this_property": ["r²SCAN single point (20 atoms, 162 k-points, spin-polarised): 41 s on 8 vCPUs (Intel Xeon).", "NumPy and SciPy, dipolar sum over the spin density: 9 s on 8 vCPUs (Intel Xeon).", "r²SCAN single point with force-theorem magnetic anisotropy, continued from the converged state, 3 runs (20 atoms, 162 k-points, spin-polarised): from 2.1 min to 15 min (4,374-point k-mesh for the non-self-consistent bands) on 8 vCPUs (Intel Xeon), summing to 25 min.", "Together these used 3.4 vCPU-hours."]}}